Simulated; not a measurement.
{"series": "Ce on Mg's site in different crystals", "what_changes": "the host, in order of its band gap", "about": "These values are gathered from the members' own records, and the series may have further members that aren't given here. A pair of members is compared in the methods that have both. The methods disagree on it if two put it in opposite orders, each by more than any stated margin, and it's otherwise too close to tell if one is within that margin. Signs are counted likewise. A percentage is null where the mean size is within the margin. Agreement between methods doesn't show that they're right.", "quantities": [{"quantity": "formation energy from the elements at 0 K, with the Fermi level in mid-gap, in eV", "methods_and_checks": ["The guest comes from its element at 0 K, and any atom that it replaces returns to its own, so no compound limits their chemical potentials. The Fermi level is in the middle of HSE06's gap, and each method has its own lowest charge there. The elements have r²SCAN's structures and magnetic orders in each method, but for weak moments and moves worth under 0.05 eV, and any change that r²SCAN found in a larger supercell is added in each. Unless it's noted otherwise, the r²SCAN and rev-vdW-DF2 values are VASP's, shifted by our DFT code's difference from it on single points in r²SCAN. The HSE06 value comes from the same code and supercells as its levels, with no dispersion forces. The rev-vdW-DF2 value comes from single points in VASP on r²SCAN's structures and spins, at each charge within 0.5 eV of the lowest in r²SCAN. HSE06's and rev-vdW-DF2's formation energies haven't been checked against measurements."], "members": [{"member": "MgZn7Se8 (F-43m)", "r²SCAN": -0.32, "rev-vdW-DF2": 0.36}, {"member": "MgZn3Se4 (P-43m)", "r²SCAN": -0.49, "rev-vdW-DF2": 0.2}, {"member": "Mg3CdTe4 (P-43m)", "note": "HSE06's value rests on elemental Ce, and a hybrid is poorly suited to a metal with partly filled d bands.", "r²SCAN+rVV10": -0.41, "HSE06": -1.36, "rev-vdW-DF2": 0.26}, {"member": "MgZnSe2 (P-4m2)", "r²SCAN+rVV10": -0.48, "rev-vdW-DF2": 0.16}, {"member": "MgZnO2 (Pmc2_1)", "r²SCAN": -1.8, "rev-vdW-DF2": -1.47}, {"member": "MgO (Fm-3m)", "r²SCAN": 1.6, "rev-vdW-DF2": 1.78}, {"member": "MgAl2O4 (Fd-3m)", "note": "HSE06's value rests on elemental Ce, and a hybrid is poorly suited to a metal with partly filled d bands.", "r²SCAN": 0.78, "HSE06": -0.1, "rev-vdW-DF2": 1.44}], "agreement": {"margin": 0.1, "all methods": {"on_each_member's_sign": {"agree": 2, "disagree": 4, "too_close_to_tell": 1}, "on_each_pair's_order": {"agree": 11, "disagree": 0, "too_close_to_tell": 1}}, "r²SCAN against rev-vdW-DF2": {"on_each_member's_sign": {"agree": 3, "disagree": 2}, "on_each_pair's_order": {"agree": 10, "disagree": 0}, "mean_difference": -0.508, "mean_absolute_difference_as_percent_of_the_mean_size": 48.4, "mean_absolute_difference_in_changes_between_members_as_percent_of_their_mean_size": 17.7}, "r²SCAN+rVV10 against rev-vdW-DF2": {"on_each_member's_sign": {"agree": 0, "disagree": 2}, "on_each_pair's_order": {"agree": 0, "disagree": 0, "too_close_to_tell": 1}, "mean_difference": -0.655, "mean_absolute_difference_as_percent_of_the_mean_size": 311.9, "mean_absolute_difference_in_changes_between_members_as_percent_of_their_mean_size": null}, "HSE06 against rev-vdW-DF2": {"on_each_member's_sign": {"agree": 0, "disagree": 1, "too_close_to_tell": 1}, "on_each_pair's_order": {"agree": 1, "disagree": 0}, "mean_difference": -1.58, "mean_absolute_difference_as_percent_of_the_mean_size": 185.9, "mean_absolute_difference_in_changes_between_members_as_percent_of_their_mean_size": 6.8}}}, {"quantity": "the donor level, at which it stops being positive, in eV below the conduction-band bottom", "methods_and_checks": ["Each member is one guest atom in a supercell at one k-point, corrected for the cell's size, and usually by a larger cell in r²SCAN, which in narrow gaps has four. With VASP its structures were searched for in PBEsol and relaxed in r²SCAN, with rVV10 where that is named. The hybrids HSE06 and DD-RSH-CAM, in our DFT code, start mainly from those and from each other's, and r²SCAN's levels are set against HSE06's band edges, so the three aren't independent. Spin–orbit coupling is left out. Where an element has several sites, members may be on different ones. A value that isn't settled is left out, and the members' own records have further doubts. On 104 measured levels r²SCAN was 14% of the gap off on average, which passed our mark. It missed on 3d metals on a site and in Ge. On 105 measured levels HSE06 was 13% of the gap off on average, which passed our mark. It missed on 3d metals on a site, on interstitials and in Ge. On 98 measured levels DD-RSH-CAM was 16% of the gap off on average, which passed our mark. It missed on 3d metals on a site, on interstitials, in Ge, on single acceptors, on interstitial hydrogen and on 3d metals. The tests of the method as it's run here weren't blind: the calculation, and our rules for which values count, were refined after results on those cases had been seen, though nothing was fitted to them. In earlier blind tests against measurement, all three passed our mark on hydrogen and missed it on single donors, and r²SCAN passed it on 3d metals and missed it on single acceptors. A level in the gap is never negative, so the tally of signs says nothing here."], "members": [{"member": "Mg3CdTe4 (P-43m)", "note": "It is (+1/−1) in HSE06 and DD-RSH-CAM.", "r²SCAN+rVV10": 0.34, "HSE06": 0.22, "DD-RSH-CAM": 0.43}, {"member": "MgZnSe2 (P-4m2)", "note": "It isn't settled in HSE06.", "r²SCAN+rVV10": 0.14, "DD-RSH-CAM": 0.18}, {"member": "MgO (Fm-3m)", "note": "It isn't settled in r²SCAN and HSE06.", "DD-RSH-CAM": 0.4}, {"member": "MgAl2O4 (Fd-3m)", "r²SCAN": 0.54, "HSE06": 0.23, "DD-RSH-CAM": 0.32}], "agreement": {"margin": 0.05, "all methods": {"on_each_member's_sign": {"agree": 3, "disagree": 0}, "on_each_pair's_order": {"agree": 1, "disagree": 0, "too_close_to_tell": 1}}, "r²SCAN+rVV10 against DD-RSH-CAM": {"on_each_member's_sign": {"agree": 2, "disagree": 0}, "on_each_pair's_order": {"agree": 1, "disagree": 0}, "mean_difference": -0.065, "mean_absolute_difference_as_percent_of_the_mean_size": 21.3, "mean_absolute_difference_in_changes_between_members_as_percent_of_their_mean_size": 20.0}, "HSE06 against DD-RSH-CAM": {"on_each_member's_sign": {"agree": 2, "disagree": 0}, "on_each_pair's_order": {"agree": 0, "disagree": 0, "too_close_to_tell": 1}, "mean_difference": -0.15, "mean_absolute_difference_as_percent_of_the_mean_size": 40.0, "mean_absolute_difference_in_changes_between_members_as_percent_of_their_mean_size": 109.1}}}]}